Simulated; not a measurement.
{"formula": "C15H16N2O4", "space_group": "P-1", "property": "band gap", "method": {"name": "HSE06, without phonons or spin–orbit coupling, but for the values that name the coupling", "program": "dft", "known_error": ""}, "notes": ["Coordinates of k are in the reciprocal axes of the conventional cell."], "values": {"band_gap_eV": 3.6, "gap_type": "indirect, but nearly direct", "valence_top_at": "zone-boundary point k = (0.5, 0, 0)", "conduction_bottom_at": "zone-boundary point k = (0.5, 0, 0.5)", "least_direct_gap_eV": 3.62, "least_direct_gap_at": "zone-boundary point k = (0.5, 0, 0.5)", "band_gap_with_spin_orbit_eV": 3.6}, "structure": {"cell": {"a": 5.237, "b": 10.982, "c": 11.508, "alpha": 79.2, "beta": 81.87, "gamma": 80.09}, "sites": [["C", "2i", 0.023, 0.4695, 0.1792], ["C", "2i", 0.0564, 0.4183, 0.307], ["C", "2i", 0.0804, 0.7162, 0.5147], ["C", "2i", 0.0906, 0.0736, 0.1869], ["C", "2i", 0.1093, 0.6644, 0.6321], ["C", "2i", 0.1051, 0.011, 0.303], ["C", "2i", 0.2455, 0.4471, 0.3669], ["C", "2i", 0.2346, 0.2284, 0.011], ["C", "2i", 0.2615, 0.3903, 0.4844], ["C", "2i", 0.2564, 0.1609, 0.136], ["C", "2i", 0.2872, 0.0343, 0.37], ["C", "2i", 0.3762, 0.2292, 0.794], ["C", "2i", 0.424, 0.1635, 0.9188], ["C", "2i", 0.4406, 0.1827, 0.2034], ["C", "2i", 0.4557, 0.1197, 0.3194], ["H", "2i", 0.0282, 0.0551, 0.6591], ["H", "2i", 0.0519, 0.9444, 0.8652], ["H", "2i", 0.0359, 0.2337, 0.9901], ["H", "2i", 0.127, 0.2607, 0.677], ["H", "2i", 0.2084, 0.7793, 0.463], ["H", "2i", 0.2099, 0.5422, 0.0225], ["H", "2i", 0.217, 0.812, 0.1363], ["H", "2i", 0.2563, 0.6878, 0.6778], ["H", "2i", 0.2792, 0.3237, 0.0013], ["H", "2i", 0.2962, 0.9874, 0.4614], ["H", "2i", 0.3744, 0.5142, 0.3252], ["H", "2i", 0.3963, 0.5127, 0.1426], ["H", "2i", 0.405, 0.4081, 0.536], ["H", "2i", 0.3849, 0.0667, 0.9264], ["H", "2i", 0.4001, 0.8628, 0.6293], ["H", "2i", 0.4275, 0.7505, 0.8358], ["O", "2i", 0.1437, 0.2231, 0.7668], ["O", "2i", 0.184, 0.5356, 0.8598], ["O", "2i", 0.318, 0.836, 0.0603], ["O", "2i", 0.4587, 0.7182, 0.2733], ["N", "2i", 0.1026, 0.3104, 0.5425], ["N", "2i", 0.223, 0.5167, 0.1117]], "relaxed_in": "r²SCAN+rVV10", "starting_structure": "a measured one from the Crystallography Open Database"}, "ground_state": {"method": "r²SCAN+rVV10", "program": "dft", "energy_above_hull_meV_per_atom": 169, "band_gap_eV": 2.78, "magnetic_order": "none"}, "notes_on_the_results": {"notes": ["At their nearest, the two edges' k-points lie 0.28 Å⁻¹ apart.", "Spin–orbit coupling doesn't change the gap in r²SCAN on this structure, and so is taken not to change HSE06's.", "The remaining notes are on the crystal's structure and ground state.", "Its volume ends 6% smaller than in the measured structure from which it began. The calculation leaves out thermal and zero-point expansion."]}, "run_times": {"this_property": ["HSE06 single point with band energies (74 atoms, 20 k-points, bands at 6 k-points): 23 s on 32 vCPUs (AMD EPYC).", "r²SCAN single point, 2 runs (74 atoms): 10 s (16 k-points) and 26 s (72 k-points) on 16 vCPUs.", "r²SCAN single point with band energies, 2 runs (74 atoms, 16 k-points): 19 s (bands at 75 k-points) and 23 s (bands at 46 k-points) on 16 vCPUs (AMD EPYC).", "r²SCAN+SOC single point with band energies (74 atoms, 16 k-points, with a search for the band edges over many further k-points): 31 s on 16 vCPUs (AMD EPYC).", "Together these used 41 vCPU-minutes.", "Of these, the runs added for a study of the band edges with spin–orbit coupling (methods run: r²SCAN, r²SCAN+SOC) used 29 vCPU-minutes.", "A calculation may also rest on runs that weren't added for it."]}}